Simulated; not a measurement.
{"formula": "TaIrSe4", "space_group": "Cm", "property": "dielectric response", "method": {"name": "r²SCAN perturbation theory for the field, and r²SCAN+rVV10 finite displacements for the vibrations, at 0 K", "program": "dft", "known_error": "In our tests against measurements, in r²SCAN, electronic permittivities over 5, in transition metals' compounds, were typically 16% too high (12 crystals), and static ones under 20 in those compounds were 13% off (10, mostly measured at room temperature)."}, "notes": ["In our tests on crystals that have gaps under 1.5 eV and no Pb or Bi, the electronic permittivity was up to 40% off.", "The indices and the reflectance, at normal incidence, hold well below the gap and above the vibrations, and the polarisability is by Clausius and Mossotti's relation. A single permittivity is a mean over directions, and the single index and the reflectance follow from the mean electronic permittivity. The principal indices are listed lowest first, and the birefringence is their spread.", "Tensors have x along a and y in the plane of a and b, and a Born tensor is that of the atom at its site's listed position, with a row for each direction of the field. An element's sites are numbered in the structure's order.", "The listed frequencies are harmonic, at Γ and transverse, with each degenerate set given once. Stability away from Γ wasn't calculated.", "The static permittivity is for a cell that keeps its shape, so it leaves out any part from a piezoelectric strain.", "The values leave out spin–orbit coupling.", "The remaining notes are on the crystal's structure and ground state.", "With spin–orbit coupling a gap in r²SCAN+rVV10 is usually too narrow, so it needn't be nearer the real one than the gap without."], "caution": "Some of these results are doubtful; see the notes after them.", "structure": {"cell": {"a": 12.976, "b": 3.595, "c": 5.847, "beta": 104.41}, "sites": [["Ir", "2a", 0, 0, 0], ["Ta", "2a", 0.4908, 0, 0.598], ["Se", "2a", 0.1027, 0, 0.4283], ["Se", "2a", 0.394, 0, 0.1318], ["Se", "2a", 0.6336, 0, 0.9621], ["Se", "2a", 0.8543, 0, 0.6221]], "relaxed_in": "r²SCAN+rVV10", "starting_structure": "a calculated one from the Alexandria database"}, "values": {"static_permittivity": 18.0, "electronic_permittivity": 13.1, "ionic_permittivity": 4.89, "refractive_index": 3.62, "principal_refractive_indices": [2.729, 3.66, 4.299], "birefringence": 1.571, "reflectance_below_the_gap": 0.322, "electronic_polarisability_Å3_per_formula_unit": 25.3, "static_permittivity_tensor": [[8.17, 0, -1.86], [0, 31.2, 0], [-1.86, 0, 14.6]], "electronic_permittivity_tensor": [[7.86, 0, -1.51], [0, 18.5, 0], [-1.51, 0, 13.0]], "born_charges_e": [{"site": "Ir", "mean": -1.47, "tensor": [[-0.97, 0, -0.18], [0, -0.95, 0], [-0.59, 0, -2.48]]}, {"site": "Ta", "mean": 4.3, "tensor": [[1.22, 0, -0.91], [0, 7.93, 0], [-0.87, 0, 3.75]]}, {"site": "Se1", "mean": -1.12, "tensor": [[-0.35, 0, 0.21], [0, -2.78, 0], [0.57, 0, -0.24]]}, {"site": "Se2", "mean": -0.16, "tensor": [[-0.05, 0, 0.24], [0, -0.44, 0], [0.65, 0, 0.01]]}, {"site": "Se3", "mean": -0.29, "tensor": [[0.2, 0, 0.21], [0, -0.53, 0], [0.07, 0, -0.53]]}, {"site": "Se4", "mean": -1.27, "tensor": [[-0.05, 0, 0.43], [0, -3.23, 0], [0.17, 0, -0.51]]}], "infrared_active_frequencies_cm-1": [92, 102, 126, 144, 166, 172, 176, 180, 184, 205, 223, 223, 233, 248, 290], "permittivity_that_each_adds": [1.06, 0.04, 2.19, 0.35, 0.63, 0.01, 0.01, 0.37, 0.06, 0.1, 0.0, 0.02, 0.02, 0.06, 0.0], "other_optical_frequencies_cm-1": [], "highest_polar_longitudinal_frequency_cm-1": 290}, "ground_state": {"method": "r²SCAN+rVV10", "program": "dft", "energy_above_hull_meV_per_atom": 10, "magnetic_order": "none"}, "notes_on_the_results": {"notes": ["Light that passes straight through the layers has indices of 3.659 and 4.299, which differ by 0.640. The least direct gap is only 0.70 eV in r²SCAN+rVV10, whose gaps are usually too narrow, so the electronic permittivity and the figures that grow with it may be too large. In our tests r²SCAN's ε∞ was 7% above measurement in GaAs, but 29% in Cu₂O, whose band edge has d states.", "For a field straight across the layers the static permittivity is 7.67. Of the 4.89 that the ions add to the mean permittivity, 2.19 comes from the vibration at 126 cm⁻¹ (kinetic energy 83% Se and 16% Ta), 1.06 from that at 92 cm⁻¹ (39% Ta, 33% Se and 28% Ir) and 0.63 from that at 166 cm⁻¹ (86% Se and 12% Ta). The polar vibrations' mean frequency, weighted by what each adds and taken over inverse squares, is 123 cm⁻¹.", "The lowest optical vibration's kinetic energy is 39% Ta, 33% Se and 28% Ir, and the highest one's 63% Se, 27% Ta and 10% Ir.", "The remaining notes are on the crystal's structure and ground state.", "The crystal lies 10 meV per atom above another structure of this formula, one built by analogy with a form of TaIrTe₄, in space group Pmn2_1.", "At its size, the gap in r²SCAN+rVV10 is typically 20 to 40% too narrow, by our tests, and can be under half the real one."]}, "run_times": {"this_property": ["r²SCAN+rVV10 finite-difference Γ-point phonons with their ground state (6 atoms, 336 k-points): 3.4 min on 16 vCPUs (Intel Xeon).", "r²SCAN DFPT permittivity and Born charges with their ground state (6 atoms, 336 k-points, 2,304-point k-mesh for the density and further k-points of its own for the field's response): 4.1 min on 16 vCPUs (AMD EPYC).", "Together these used 2.0 vCPU-hours."]}}